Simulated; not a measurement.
{"formula": "LiBa2Pb6", "space_group": "Fm-3m", "property": "relaxed structure and formation energy", "method": {"name": "r²SCAN", "program": "our DFT code", "known_error": "On alloys and other crystals with few anions or none in our tests, it missed measured formation enthalpies by 0.05 eV per atom and volumes by 1.5% on average. Its competing phases and elements may have used any of our builds. Put on one zero, their energies agreed within 0.13 meV per atom in nine of ten, but about one magnetic run in fifty ended in another state."}, "notes": ["A learned potential took the relaxation's first steps, and DFT finished it. No distortion of lower symmetry was looked for, except any that an order of spins or orbitals brings, so the crystal may be unstable against one.", "The hull is built from a list of measured and predicted phases of these elements, in the same method. Most of those were relaxed by a learned potential and then loosely by DFT, which in a few left the potential's cell as it was.", "Without spin–orbit coupling, which lowers free atoms of Tl, Pb, Bi and Po, the cohesive energy is too high.", "The states at the Fermi level are averaged over about 0.1 eV.", "The formation energy is relative to bcc Li, bcc Ba and fcc Pb.", "Our list of phases has no other structure of this formula, so none was compared."], "structure": {"cell": {"a": 10.522}, "sites": [["Li", "4a", 0, 0, 0], ["Ba", "8c", 0.25, 0.25, 0.25], ["Pb", "24e", 0.2803, 0, 0]], "relaxed_in": "r²SCAN", "before_relaxation": {"source": "a calculated one from the Alexandria database", "space_group": "Fm-3m", "cell": {"a": 10.547}, "sites": [["Li", "4a", 0, 0, 0], ["Ba", "8c", 0.25, 0.25, 0.25], ["Pb", "24e", 0.2768, 0, 0]]}}, "values": {"formation_energy_eV_per_atom": -0.498, "energy_above_hull_meV_per_atom": 11, "cohesive_energy_eV_per_atom": 3.0, "band_gap_eV": 0.0, "states_at_fermi_level_per_eV_per_atom": 0.3, "unenhanced_sommerfeld_coefficient_mJ_per_K2_per_mol_of_atoms": 0.71, "density_g_per_cm3": 8.69, "volume_Å3_per_atom": 32.36, "magnetic_order": "none", "formation_energy_with_spin_orbit_eV_per_atom": -0.536, "band_gap_with_spin_orbit_eV": 0.0, "states_at_fermi_level_with_spin_orbit_per_eV_per_atom": 0.42, "dimensions_of_bonding": 3, "is_polar": false, "nearest_neighbours_Å": {"Li–Pb": 2.95, "Ba–Pb": 3.73}, "neighbours": {"Li": "6 Pb at 2.95 Å [octahedron]", "Ba": "12 Pb at 3.73 Å [cuboctahedron]", "Pb": "1 Li at 2.95 Å, 4 Pb at 3.27 Å and 4 Ba at 3.73 Å"}, "lowest_mixture_of_other_formulas": [{"formula": "BaPb3", "space_group": "P4mm", "share_of_atoms": 0.444, "formation_energy_eV_per_atom": -0.499, "structure_is_from": "OQMD"}, {"formula": "BaPb2", "space_group": "P-3m1", "share_of_atoms": 0.333, "formation_energy_eV_per_atom": -0.648, "structure_is_by_analogy": true}, {"formula": "LiPb", "space_group": "Pm-3m", "share_of_atoms": 0.222, "formation_energy_eV_per_atom": -0.319, "structure_is_from": "the Materials Project"}], "energy_above_that_mixture_meV_per_atom": 11}, "notes_on_the_results": {"notes": ["The values with spin–orbit coupling rest on a further run, with no atom moved. All the others leave it out. In our tests on six compounds, our DFT code and VASP differed by 0.01 eV per atom on average in the coupling's effect on the formation energy. The coupling's change in the states at the Fermi level is only rough, above all near a band's edge, since its tetrahedra aren't corrected for the bands' curvature.", "The relaxed crystal is itself among the listed phases, one from Alexandria.", "No moments survive from a start with parallel spins."]}, "run_times": {"relaxation_and_ground_state": ["The learned potential PET-MAD, first guess at the structure, which DFT may not use (9 atoms): 14 s on 4 vCPUs (AMD EPYC).", "Our DFT code, r²SCAN single point, 4 runs (9 atoms): from 7 s (5×5×5 k-mesh, light settings) to 15 s (3×3×3 k-mesh, spin-polarised) on 4 vCPUs (Intel Xeon), summing to 44 s.", "Our DFT code, r²SCAN relaxation (9 atoms, 5×5×5 k-mesh, 5 steps): 23 s on 4 vCPUs (Intel Xeon).", "Our DFT code, r²SCAN single point with band energies (9 atoms, 6×6×6 k-mesh, bands at 47 k-points): 25 s on 4 vCPUs (Intel Xeon).", "Our DFT code, r²SCAN single point with density of states (9 atoms, 4×4×4 k-mesh, 8×8×8 k-mesh for the density of states): 25 s on 4 vCPUs (Intel Xeon).", "Our DFT code, r²SCAN+SOC single point with density of states (9 atoms, 4×4×4 k-mesh, 8×8×8 k-mesh for the density of states): 10 s on 16 vCPUs (Intel Xeon).", "Together these used 11 vCPU-minutes."]}}